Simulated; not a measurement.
{"formula": "Ba2ScMoO6", "space_group": "I4/mmm", "property": "a calculation that gave no result", "of": {"calculation": "magnetocrystalline anisotropy", "settings": {"functional": "r2SCAN", "self-consistent": false}}, "method": {"name": "magnetocrystalline anisotropy, for the crystal as relaxed in r²SCAN+U (U = 2.7 eV on Mo)", "program": "dft"}, "notes": ["The remaining notes are on the crystal's structure and ground state.", "The gap in r²SCAN+U may be too narrow, but a U on Mo or W can also open a gap in a crystal that is really a metal.", "r²SCAN+U can choose the wrong magnetic order, or give one to a crystal that really has none.", "A U can give moments to a compound with one d electron that really has none, as it does the metal SrVO₃, and VO₂, whose ions really pair."], "structure": {"cell": {"a": 5.835, "c": 8.094}, "sites": [["Ba", "4d", 0, 0.5, 0.25], ["Sc", "2a", 0, 0, 0], ["Mo", "2b", 0, 0, 0.5], ["O", "4e", 0, 0, 0.264], ["O", "8h", 0.2548, 0.2548, 0]], "relaxed_in": "r²SCAN+U (U = 2.7 eV on Mo)", "starting_structure": "a calculated one from the Alexandria database"}, "ground_state": {"method": "r²SCAN+U", "program": "dft", "energy_above_hull_meV_per_atom": 0, "magnetic_order": "antiferromagnetic"}, "notes_on_the_results": {"notes": ["The anisotropy is not settled, since r²SCAN loses the gap that the crystal has in its ground state; and since the spins' response to spin–orbit coupling could not be solved in second variation. The finest k-mesh has 245 points, with a smearing of 0.1 eV."]}, "run_times": {"this_calculation": ["r²SCAN single point with force-theorem magnetic anisotropy, stopped by an error (20 atoms, 64 k-points, spin-polarised): 44 s on 16 vCPUs (AMD EPYC).", "r²SCAN single point (20 atoms, 64 k-points, spin-polarised): 80 s on 4 vCPUs (AMD EPYC).", "r²SCAN single point (20 atoms, 245 k-points, spin-polarised): 51 s on 16 vCPUs (AMD EPYC).", "pymatgen, Ewald sums of magnetic dipoles: 1 s on 4 vCPUs (AMD EPYC).", "Together these used 31 vCPU-minutes."]}}